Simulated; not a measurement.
{"formula": "Hf2ZrNiCu2Ga3", "space_group": "Amm2", "property": "Bader charges", "method": {"name": "r²SCAN, with Bader's analysis of the density", "program": "our DFT code", "known_error": "In our tests on over 100 crystals, our DFT code's and VASP's mean charges of an element differed by 0.01 e in the median, and by about 0.3 e at most, in perchlorates, where our DFT code's match a calculation with all the electrons."}, "notes": ["A Bader charge is not an oxidation state: in a salt it's usually smaller, and in an alloy it also counts how the atoms share the space.", "Our own script averages the atoms' charges, and gives any maximum of the density on a bond between two like atoms of a non-metal or metalloid to those atoms.", "Electrons between the atoms, as in an electride, count as an atom's unless the density has a maximum there.", "The values leave out spin–orbit coupling."], "values": {"mean_charges_e": {"Hf": 1.55, "Zr": 1.53, "Ni": -0.99, "Cu": -1.29, "Ga": -0.36}, "mean_basin_volumes_Å3": {"Hf": 14.5, "Zr": 14.3, "Ni": 15.1, "Cu": 17.1, "Ga": 16.2}}, "structure": {"cell": {"a": 3.894, "b": 11.246, "c": 6.446}, "sites": [["Hf", "4d", 0, 0.2051, 0], ["Zr", "2a", 0, 0, 0.3838], ["Ni", "2a", 0, 0, 0.7992], ["Cu", "4e", 0.5, 0.1682, 0.2943], ["Ga", "2b", 0.5, 0, 0.0432], ["Ga", "4e", 0.5, 0.1235, 0.671]], "relaxed_in": "r²SCAN", "starting_structure": "a calculated one from the Open Quantum Materials Database"}, "ground_state": {"method": "r²SCAN", "program": "our DFT code", "energy_above_hull_meV_per_atom": 11, "magnetic_order": "none"}, "run_times": {"this_property": ["Our DFT code, r²SCAN single point with Bader charges (9 atoms, 648 k-points): 95 s on 4 vCPUs (AMD EPYC)."]}}